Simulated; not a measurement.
{"fragment": "Al(CH3)3Cl", "formula": "AlC3H9Cl", "face": "Mo(111)", "about": "Part of a network of reactions for the thermal atomic layer deposition of Mo on itself. The slab was cut from the crystal at rev-vdW-DF2's lattice (a = 3.149 Å), and is 9.7 Å thick, with its lowest 50% of atoms held. In rev-vdW-DF2 its surface energy is 8% above that of the lowest face that was tried, (110). In rev-vdW-DF2's tests of this slab with Cl, CO and an adatom, a finer k-mesh than the energies' moved an energy of adsorption by up to 0.03 eV (1.5%), a wider cell (where the site was the same) by 0.010 eV (0.6%), and more held layers by 0.06 eV (3.7%), where the percentages are of those energies' mean size.", "method": "Plane-wave PAW DFT. rev-vdW-DF2 made the structures and vibrations, from starts that learned potentials proposed, and r²SCAN+rVV10, optB88-vdW and RPBE are single points on those structures. optB88-vdW is close kin to rev-vdW-DF2, so their agreement shows little, and RPBE has no dispersion, so it binds large fragments too weakly. A star marks what is adsorbed. Each fragment is alone in its cell on a clean face, where a film that grows is crowded and rough. Energies are electronic, with no zero-point energy unless they say so. The slab is Mo84, with its lowest 42 atoms held, in a cell of 1.20 nm² by 27.5 Å, with a dipole correction. Its k-mesh is 2×2 shifted for structures and 3×3 shifted for energies, which are extrapolated from a Gaussian smearing of 0.2 eV. Each energy had a search for lower electronic states. rev-vdW-DF2's also tested for a magnet, and the other methods have spin only where it found one. Free molecules and solids were relaxed in rev-vdW-DF2 too, in cells and meshes of their own, and each method has one cutoff for them and the slab. Atoms count as bonded within 1.22 times the sum of their covalent radii plus 0.1 Å, and hollows of different stacking aren't told apart. Wavenumbers are with the slab held still, so by the reduced mass the stretch of a bond to one of its atoms is too low, by up to about half where that atom is much the lighter.", "search": "The learned potential PET-MAD relaxed 112 starts, which were made by docking it at random sites. It then tried 96 changes to the lowest. Another learned potential relaxed 144 more starts. DFT relaxed 5 of the proposed structures.", "known_errors": ["Against 9 binding energies of H, O and small molecules on Ru, Rh and Ir, derived from measurements, the mean absolute error was 0.33 eV (29% of the mean size) in rev-vdW-DF2, 0.49 (43%) in r²SCAN+rVV10, 0.33 (29%) in optB88-vdW and 0.29 (25%) in RPBE. In rev-vdW-DF2, all of them were too strong. RPBE's error is mostly that of NH₃ and two alkanes, which it binds too weakly or not at all. In rev-vdW-DF2, 7 differences between them of over 0.2 eV (0.61 on average) were 25% off, and 100% had the right sign. So rev-vdW-DF2 missed our pass mark (0.2 eV and 25%, with differences under 50% off and 85% right in sign). Trends between faces are barely tested. No measured case had a halogen, a precursor or a large ligand, or was on Mo or a compound.", "In all 26 whole reactions that were checked against tabulated enthalpies (of metal halides, carbonyls and RuO₄), all four methods put the way from the gaseous precursor to the film too far uphill, by a mean 1.6 to 1.9 eV a molecule (47% to 57% of the mean size). Their spread doesn't show this error, and how it's shared among the steps is unknown.", "A random 75 early fragments were searched again, about three times as hard and from another seed. In rev-vdW-DF2 that found a state over 0.1 eV lower (3% of a mean formation energy) in 6 of them, by at most 0.8 eV. The larger ones among them had had about 50 to 65 starts on PET-MAD, where later ones have 112."], "first_starts_that_became_something_else_on_PET-MAD": {"Al(CH3)3* + Cl*": 28, "Al(CH3)2* + CH3* + Cl*": 19, "Al(CH3)2Cl* + CH3*": 6, "Al(CH3)Cl* + 2 CH3*": 4, "others": 2}, "formation_energy_eV": {"reaction": "Al(solid) + 3 CH4(g) + HCl(g) → Al(CH3)3Cl* + 2 H2(g)", "rev-vdW-DF2": -1.62, "r²SCAN+rVV10": -1.91, "optB88-vdW": -1.82, "RPBE": 0.0, "range": "1.91 eV, 143% of their mean size (0.29 eV without RPBE)", "signs": "too near zero to tell"}, "in_rev-vdW-DF2": {"bonded": "Al to 3 Mo; C to 1 Mo (×2); H to 1 Mo; Cl to 1 Mo", "bonds_to_the_slab_Å": {"Al1–Mo(s)": [2.87, 2.87, 2.87], "C6–Mo(s)": [2.15], "C10–Mo(s)": [2.15], "H13–Mo(s)": [2.17], "Cl14–Mo(s)": [2.46]}, "own_bonds_Å": {"Al1–C2": 2.0, "Al1–C6": 2.35, "Al1–C10": 2.35, "Al1–Cl14": 2.6}, "bader_charge_e": -0.78, "bader_charges_e": {"Al1": 1.76, "C2": -0.66, "C6": -0.63, "C10": -0.63, "Cl14": -0.71}, "work_function_eV": {"clean": 4.27, "with_it": 4.35}, "d_band_centre_of_the_bonded_atoms_when_clean_eV": -0.12, "largest_move_of_a_slab_atom_Å": 0.14, "wavenumbers_cm-1": "46 68 79 104 108 139 174 185 189 200 235 239 245 278 306 390 396 543 550 576 588 599 642 709 1139 1141 1182 1322 1324 1364 1368 1407 1416 2666 2672 2904 2905 2923 2989 3007 3034 3035", "poses_and_their_eV_above_it_on_the_structures_mesh": [["Al to 3 Mo; C to 1 Mo (×2); H to 1 Mo; Cl to 1 Mo", 0.0], ["C to 1 Mo (×2); H to 1 Mo (×2); Cl to 1 Mo", 0.29], ["C to 1 Mo (×2); H to 1 Mo (×2); Cl to 2 Mo", 0.31], ["C to 1 Mo (×2); H to 1 Mo (×2); Cl to 2 Mo", 0.32]], "structure_Å": "Al1 0.00 0.00 1.87; C2 0.32 -0.94 3.60; H3 0.10 -0.29 4.47; H4 -0.30 -1.84 3.70; H5 1.37 -1.26 3.70; C6 2.08 1.02 2.24; H7 2.66 1.90 1.84; H8 1.58 1.41 3.14; H9 2.80 0.24 2.55; C10 -2.27 -0.48 2.24; H11 -2.35 -1.54 2.56; H12 -2.12 0.15 3.13; H13 -3.26 -0.15 1.82; Cl14 -0.84 2.42 2.28; Mo(s) 0.45 -1.29 -0.65; Mo(s) 2.19 0.65 0.13; Mo(s) -2.11 -0.85 0.13; Mo(s) -1.21 3.48 0.09"}, "doubts": ["Some of these results are doubtful; see the notes after them."], "notes_on_the_results": {"doubts": ["In DFT 1 of its 5 starts didn't stay whole, and the lowest of those became Al(CH3)3* + Cl*, so this minimum may be a high and short-lived one, whose energy is no guide to how strongly the face binds it."]}, "run_times": ["a search for a fragment's poses with the learned potential PET-MAD (98 atoms): 675 s on 16 vCPUs (Intel Xeon).", "relaxations with a learned potential, and not DFT (98 atoms): 24 s on one shared H100.", "rev-vdW-DF2 relaxation of a slab, 6 runs (84 to 98 atoms): 71 to 497 s each on 16 vCPUs (AMD EPYC, Intel Xeon).", "rev-vdW-DF2 single point on a slab, with a search for lower electronic states, 3 runs (84 to 98 atoms): 73 to 595 s each on 16 vCPUs (AMD EPYC, Intel Xeon).", "r²SCAN+rVV10 single point on a slab, with a search for lower electronic states, 2 runs (84 to 98 atoms): 220 to 1,359 s each on 16 vCPUs (AMD EPYC, Intel Xeon).", "optB88-vdW single point on a slab, with a search for lower electronic states, 2 runs (84 to 98 atoms): 70 to 146 s each on 16 vCPUs (AMD EPYC, Intel Xeon).", "RPBE single point on a slab, with a search for lower electronic states, 2 runs (84 to 98 atoms): 80 to 158 s each on 16 vCPUs (AMD EPYC, Intel Xeon).", "rev-vdW-DF2 force constants of an adsorbate by finite differences in the DFT code, 3 runs (98 atoms): 591 to 1,215 s each on 16 vCPUs (AMD EPYC, Intel Xeon)."]}